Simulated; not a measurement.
{"step": "CCO* → C2* + O*", "face": "Ir(211)", "about": "Part of a network of reactions for the thermal atomic layer deposition of Ir on itself. The slab was cut from the crystal at rev-vdW-DF2's lattice (a = 3.859 Å), and is 8.5 Å thick, with its lowest 50% of atoms held. It has (111) terraces three atoms wide, between (100) steps. In rev-vdW-DF2's tests of this slab with Cl, CO and an adatom, a finer k-mesh than the energies' moved an energy of adsorption by up to 0.008 eV (0.4%), a wider cell (where the site was the same) by 0.009 eV (0.5%), and more held layers by 0.02 eV (1.2%), where the percentages are of those energies' mean size.", "method": "Plane-wave PAW DFT in our DFT code. rev-vdW-DF2 made the structures and vibrations, from starts that learned potentials proposed, and r²SCAN+rVV10, optB88-vdW and RPBE are single points on those structures. optB88-vdW is close kin to rev-vdW-DF2, so their agreement shows little, and RPBE has no dispersion, so it binds large fragments too weakly. A star marks what is adsorbed. Each fragment is alone in its cell on a clean face, where a film that grows is crowded and rough. Energies are electronic, with no zero-point energy unless they say so. The slab is Ir72, with its lowest 36 atoms held, in a cell of 1.09 nm² by 22.5 Å, with a dipole correction. Its k-mesh is 2×2 shifted for structures and 3×3 shifted for energies, which are extrapolated from a Gaussian smearing of 0.2 eV. Each energy had a search for lower electronic states. rev-vdW-DF2's also tested for a magnet, and the other methods have spin only where it found one. Wavenumbers are with the slab held still, so by the reduced mass the stretch of a bond to one of its atoms is too low, by up to about half where that atom is much the lighter. Reactants and products are each at their lowest found, and apart, from runs that aren't among those timed here. Atoms count as bonded within 1.22 times the sum of their covalent radii plus 0.1 Å, and hollows of different stacking aren't told apart.", "search": "The learned potential PET-MAD began 18 scans and 40 guesses with the bonds half made, and refined the lowest, which it also tried at 24 other places. Another learned potential climbed from 32 copies of the lowest tops. DFT tried 3 of the lowest paths, and a lower one may exist. Moves between sites and conformers are taken to be faster than the step. One calculator jumped between all these structures, which is the likely cause of any warning on its trajectory's energy.", "known_errors": ["Against 15 barriers of small molecules on Ru, Rh, Ir and NiAl, derived from measurements (three are those of functionals that match molecular beams, one of them RPBE), the mean absolute error was 0.41 eV (46% of the mean size) in rev-vdW-DF2, 0.50 (55%) in r²SCAN+rVV10, 0.35 (39%) in optB88-vdW and 0.16 (18%) in RPBE. On average rev-vdW-DF2 put the 7 from the gas 0.56 eV (77%) too low, the 5 splittings on the surface 0.29 eV (31%) too low and the 3 recombinations 0.28 eV (22%) too high. In rev-vdW-DF2, 29 differences between them of over 0.2 eV (0.87 on average) were 58% off, and 86% had the right sign. So rev-vdW-DF2 missed our pass mark (0.2 eV and 25%, with differences under 50% off and 85% right in sign). RPBE met it. Trends between faces are barely tested. No measured case had a halogen, a precursor or a large ligand, or was on Mo or a silicide.", "No measured case had B, Si, P, a bare cluster or a C–C scission, and the error in an energy of formation grows with each atom.", "A random 162 steps were searched again on PET-MAD alone, about three times as hard and from another seed. In rev-vdW-DF2 its top was over 0.1 eV lower (about 14% of a typical barrier) in 24, and that much higher in 11. Only 10 of the lower ones were converged saddles that lead to the products, and those were at most 0.5 eV lower.", "As a test of the program alone, VASP made r²SCAN+rVV10 single points on the same structures for 1099 steps of smaller fragments without spin. Its barriers differed from our DFT code's by a mean 0.004 eV (0.6% of their mean size), and by at most 0.03."], "outcome": "The top is a saddle that was converged on DFT's forces, with a negative curvature along its mode. DFT relaxations from its two sides gave the structures before and after it. Those could stop at 0.05 eV/Å, so either may be a shelf and no true minimum.", "top_above_the_reactants_eV": {"rev-vdW-DF2": 1.68, "r²SCAN+rVV10": 1.73, "optB88-vdW": 1.7, "RPBE": 1.82, "range": "0.14 eV, 8% of their mean size (0.05 eV without RPBE)"}, "reaction_energy_eV": {"rev-vdW-DF2": -0.37, "r²SCAN+rVV10": -0.51, "optB88-vdW": -0.33, "RPBE": -0.2, "range": "0.31 eV, 88% of their mean size (0.18 eV without RPBE)", "signs": "agree"}, "rates": {"about": "By transition-state theory, at kT/h over the highest in free energy of the top and the two sides, with no tunnelling, diffusion or count of equivalent paths. Where two fragments meet, a constant is per site, and is to be multiplied by both coverages. The adsorbate's atoms vibrate harmonically on a rigid slab, with imaginary modes and those under 50 cm⁻¹ raised to that, which understates the entropy of what is loosely bound.", "°C": [200, 300, 400], "forward": {"rev-vdW-DF2_zero_point_change_to_the_top_eV": -0.06, "rev-vdW-DF2_prefactor_over_the_top_at_300_°C_per_s": "3.4e+12", "log10_rate_constant_per_s": {"rev-vdW-DF2": [-4.8, -1.8, 0.4], "r²SCAN+rVV10": [-5.3, -2.2, 0.1], "optB88-vdW": [-5.0, -1.9, 0.2], "RPBE": [-6.3, -3.0, -0.6], "range": [1.5, 1.2, 1.0], "range_without_RPBE": [0.5, 0.4, 0.3]}}, "backward": {"rev-vdW-DF2_zero_point_change_to_the_top_eV": -0.02, "rev-vdW-DF2_prefactor_over_the_top_at_300_°C_per_s": "1.1e+13", "log10_rate_constant_per_s": {"rev-vdW-DF2": [-8.7, -4.8, -2.2], "r²SCAN+rVV10": [-10.6, -6.4, -3.5], "optB88-vdW": [-8.4, -4.7, -2.0], "RPBE": [-8.3, -4.5, -1.9], "range": [2.3, 1.9, 1.6], "range_without_RPBE": [2.2, 1.7, 1.5]}}}, "in_rev-vdW-DF2": {"apart": {"CCO*": "C to 3 Ir; C to 1 Ir", "C2*": "C to 2 Ir; C to 3 Ir", "O*": "O to 2 Ir"}, "along_the_path": {"before": {"eV_against_the_top_on_the_structures_mesh": -1.53, "parting_C2–O3_Å": 1.28, "bonded": "C to 3 Ir; C to 2 Ir; O to 1 Ir"}, "top": {"eV_against_the_top_on_the_structures_mesh": 0.0, "parting_C2–O3_Å": 2.04, "bonded": "C to 3 Ir; C to 2 Ir; O to 1 Ir"}, "after": {"eV_against_the_top_on_the_structures_mesh": -1.71, "parting_C2–O3_Å": 3.25, "bonded": "C to 3 Ir; C to 2 Ir; O to 2 Ir"}}, "at_the_top": {"bonds_to_the_slab_Å": {"C1–Ir(s)": [2.0, 2.06, 2.12], "C2–Ir(s)": [1.92, 2.48], "O3–Ir(s)": [1.8]}, "own_bonds_Å": {"C1–C2": 1.39}, "bader_charge_e": -1.11, "bader_charges_e": {"C1": -0.37, "C2": -0.13, "O3": -0.61}, "work_function_eV": {"clean": 5.53, "with_it": 5.81}, "d_band_centre_of_the_bonded_atoms_when_clean_eV": -2.1, "largest_move_of_a_slab_atom_Å": 0.14, "wavenumbers_cm-1": "421i 160 200 335 447 458 616 705 1215", "structure_Å": "C1 0.00 0.00 0.14; C2 -1.05 -0.65 0.77; O3 -0.31 -2.28 1.75; Ir(s) -1.34 0.63 -1.39; Ir(s) 0.86 -1.18 -1.32; Ir(s) 1.17 1.45 -0.58; Ir(s) -0.63 -3.00 0.13; Ir(s) -2.79 -1.12 0.09"}}, "run_times": ["a search for a fragment's poses with the learned potential PET-MAD (75 atoms): 380 s on 16 vCPUs (AMD EPYC).", "a search for a step's saddles with the learned potential PET-MAD (75 atoms): 1,302 s on 16 vCPUs (AMD EPYC).", "rev-vdW-DF2 search for a saddle and its ends in our DFT code, with the learned potential PET-MAD choosing the steps, 2 runs (75 atoms): 583 to 659 s each on 16 vCPUs (AMD EPYC).", "rev-vdW-DF2 relaxation of a slab in our DFT code (72 atoms): 37 s on 16 vCPUs (AMD EPYC).", "rev-vdW-DF2 single point on a slab in our DFT code, with a search for lower electronic states, 3 runs (72 to 75 atoms): 26 to 379 s each on 16 vCPUs (AMD EPYC).", "r²SCAN+rVV10 single point on a slab in our DFT code, with a search for lower electronic states, 2 runs (72 to 75 atoms): 165 to 451 s each on 16 vCPUs (AMD EPYC, Intel Xeon).", "optB88-vdW single point on a slab in our DFT code, with a search for lower electronic states, 2 runs (72 to 75 atoms): 40 to 61 s each on 16 vCPUs (AMD EPYC).", "RPBE single point on a slab in our DFT code, with a search for lower electronic states, 2 runs (72 to 75 atoms): 40 to 47 s each on 16 vCPUs (AMD EPYC).", "searches for saddles and their ends with a learned potential, and not DFT (75 atoms): 14 s on one shared H100.", "rev-vdW-DF2 force constants of an adsorbate by finite differences in our DFT code (75 atoms): 582 s on 16 vCPUs (Intel Xeon)."]}